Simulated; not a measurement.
{"formula": "Li2Cr5(PO4)4", "space_group": "P-1", "property": "orbital make-up of the electronic states", "method": {"name": "r²SCAN+U (U = 1 eV on Cr), with Löwdin's projections of the states", "program": "our DFT code", "known_error": "In our tests on eleven compounds of Cr to Ni, VASP's U, which acts on other orbitals than our DFT code's, gave the d states 1 to 9 points more of the valence edge, in one made the lowest empty state another band's, and moved the d states' centre up by up to 0.4 eV and the anion's p down by up to 0.6 in the five where those were compared, while another choice of orbitals often changes a share by 10 to 60% of itself."}, "notes": ["Our DFT code projects the states on free atoms' orbitals, made orthogonal by Löwdin's method, and our own script averages over energy, so counts and shares are approximate.", "A shell's centre is the mean energy of the middle 80% of its filled states, over all its element's atoms, and its marks are the means around their 10% and 90% points. Its count includes its share of the bonds, so a formally empty shell has one too.", "What a shell has below the lowest energy that is counted, as in the 2s bands of N, O and F, is left out, so its count can be short.", "Energies are from the valence-band top, and states are counted down to −12 eV. A shell may have gaps between its marks, so its centre is a mean and needn't be a level. Weight in a distant band can pull a mark far out, and the centre too.", "The U lowers the filled states of the shell that it acts on and raises the empty ones, so these figures depend on its size.", "The shares of the highest filled and the lowest empty state are means over any states that are degenerate with them. Those within 0.3 eV can differ, since a flatter band nearby can outweigh that state.", "The rest of the states lies in shells that aren't named, such as most elements' outer s, or in no orbital, as between the atoms. Most metals' empty p shells aren't projected on, so their neighbours' counts and shares take in part of that weight.", "The remaining notes are on the crystal's structure and ground state.", "In our tests on oxides, the gap in r²SCAN with a U missed measured ones by 0.5 eV on average, and was about as often too wide as too narrow.", "r²SCAN+U can choose the wrong magnetic order, or give one to a crystal that really has none."], "caution": "The crystal's structure or ground state is in some doubt; see the notes after the results.", "values": {"filled_shells": {"Cr 3d": {"electrons_per_atom": 4.4, "centre_eV": -1.65, "lower_mark_eV": -6.0, "upper_mark_eV": -0.2}, "P 3p": {"electrons_per_atom": 1.1, "centre_eV": -7.64, "lower_mark_eV": -8.4, "upper_mark_eV": -4.8}, "O 2p": {"electrons_per_atom": 5.1, "centre_eV": -5.41, "lower_mark_eV": -8.6, "upper_mark_eV": -3.1}}, "shares_within_0.3_eV_of_the_valence_band_top_percent": {"Cr 3d": 79, "O 2p": 14, "P 3p": 1, "the rest": 6}, "shares_within_0.3_eV_of_the_conduction_band_bottom_percent": {"Cr 3d": 76, "O 2p": 12, "P 3p": 2, "the rest": 10}, "shares_of_the_highest_filled_state_percent": {"Cr 3d": 79, "O 2p": 16, "P 3p": 1, "the rest": 5}, "shares_of_the_lowest_empty_state_percent": {"Cr 3d": 75, "O 2p": 12, "P 3p": 2, "the rest": 11}}, "structure": {"cell": {"a": 5.346, "b": 7.975, "c": 8.72, "alpha": 62.96, "beta": 84.32, "gamma": 78.53}, "sites": [["Li", "2i", 0.3442, 0.2517, 0.6892], ["Cr", "1a", 0, 0, 0], ["Cr", "2i", 0.188, 0.778, 0.7846], ["Cr", "2i", 0.2868, 0.4549, 0.2854], ["P", "2i", 0.1235, 0.7841, 0.412], ["P", "2i", 0.3327, 0.3081, 0.9966], ["O", "2i", 0.0171, 0.9664, 0.2459], ["O", "2i", 0.1065, 0.3171, 0.507], ["O", "2i", 0.1761, 0.3347, 0.1454], ["O", "2i", 0.1793, 0.2325, 0.9083], ["O", "2i", 0.3301, 0.6611, 0.3507], ["O", "2i", 0.2445, 0.8377, 0.5288], ["O", "2i", 0.3851, 0.5068, 0.8551], ["O", "2i", 0.4108, 0.822, 0.939]], "relaxed_in": "r²SCAN+U (U = 1 eV on Cr)", "starting_structure": "a calculated one from the Materials Project"}, "ground_state": {"method": "r²SCAN+U", "program": "our DFT code", "energy_above_hull_meV_per_atom": 63, "magnetic_order": "antiferromagnetic"}, "notes_on_the_results": {"notes": ["The remaining notes are on the crystal's structure and ground state.", "The crystal's relaxation moved far from the starting structure.", "The electrons with a U may settle in several states, and this is the lowest that a search found in this cell."]}, "run_times": {"this_property": ["Our DFT code, r²SCAN+U single point with density of states (54 atoms, 60 k-points, 308-point k-mesh for the density of states, spin-polarised): 11 min on 16 vCPUs (Intel Xeon)."]}}